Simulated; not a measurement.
{"material": "amorphous Ga₀.₆Hf₀.₄O₁.₇ on 4H-SiC", "family": "amorphous insulators on GaN and silicon carbide", "design": {"channel": "4H-SiC", "host": "Ga", "guest": "Hf", "share": 0.4, "nitrogen": 0}, "what": "one periodic stack of amorphous Ga₀.₆Hf₀.₄O₁.₇ and 4H-SiC(0001), with two interfaces", "formula": "Ga24Hf16C120H24O80Si120", "method": "Quenched from the melt with the learned potential PET-MAD, and partly relaxed in r²SCAN with the channel's inner planes held. The barriers use this stack's line-up, HSE06 edges for the channel, and dielectric-dependent PBE0 edges for the vibrating glass. The channel is two mirrored halves, whose backs are capped with hydrogen and face each other across a gap.", "check_against_measurements": {"summary": "Barriers for holes were compared with 18 photoemission values from three groups, mostly of simple oxides on GaN. A change of insulator within one group's values was 0.63 eV off, against 1.03 eV for predicting no change, but among the metal oxides alone it was hardly better than predicting no change. Barriers for electrons failed the same check (1.6 eV off, no better than no change), and oxynitrides, the interface's own dipole and the other properties are unchecked.", "properties": {"barrier for holes": {"bar": "missed, with an error in a change of 0.63 eV, where 0.5 was allowed and predicting no change gives 1.03", "least_change_taken_as_resolved": "0.65 eV"}}, "failed": {"barrier for electrons": "an error in a change of 1.63 eV, against a bar of 0.50 and 1.60 for predicting no change"}}, "known_limit": "Against 12 measured cases on GaN and SiC, ten of this method's conduction edges were within about 0.8 eV, as often high as low. MgO's was about 3 eV too low, and that of an oxide of Al and Ti 1.5 eV too high. So a change in the barrier for electrons between insulators was no better than predicting none.", "caveats": ["By our own rule, a cell is partly crystallised if its cations' strongest Bragg peak is over half a perfect crystal's. Glassy ones have 0.15 to 0.4 of it, and some lie between.", "The hybrid's gaps of these glasses can miss those of real films by about 2 eV either way. Silica's is 9.9 eV against a measured 8.9 (Afanas'ev and Stesmans, 2000), and MgO's barriers on GaN are 2.3 eV for holes and 0.1 for electrons, against a measured 1.2 and 2.8 (Supardan and colleagues, 2019)."], "quench_ps": 13.8, "partly_crystallised": false, "strongest_bragg_peak_of_the_cations": 0.26, "barriers_ev": {"electrons": -0.071, "holes": 2.263}, "r2scan_gap_at_one_k_point_ev": 2.691, "largest_force_left_ev_angstrom": 0.113, "structure_from_learned_potential": {"lattice_angstrom": [[9.228, 5.328, 0.0], [-9.228, 5.328, 0.0], [0.0, 0.0, 45.03]], "sites_fractional": [["Si", 0.0017, 0.4998, 0.6096], ["Si", 0.1665, 0.833, 0.6068], ["Si", 0.0016, 0.0, 0.6089], ["Si", 0.1659, 0.3302, 0.6091], ["Si", 0.3306, 0.6641, 0.6071], ["Si", 0.3328, 0.1632, 0.6075], ["Si", 0.4974, 0.4967, 0.6089], ["Si", 0.6662, 0.8298, 0.6093], ["Si", 0.4997, 0.9993, 0.6079], ["Si", 0.6647, 0.3305, 0.6101], ["Si", 0.8353, 0.6685, 0.6082], ["Si", 0.8305, 0.1656, 0.6106], ["C", 0.1652, 0.6655, 0.5939], ["C", 0.3346, 0.9985, 0.5939], ["C", 0.1671, 0.165, 0.5942], ["C", 0.332, 0.498, 0.5946], ["C", 0.5013, 0.8327, 0.5952], ["C", 0.4998, 0.3316, 0.5952], ["C", 0.6652, 0.6647, 0.5951], ["C", 0.832, 0.9985, 0.5963], ["C", 0.6657, 0.1655, 0.595], ["C", 0.8324, 0.4981, 0.596], ["C", 0.0008, 0.8344, 0.5939], ["C", 0.9981, 0.3309, 0.5959], ["Si", 0.1658, 0.666, 0.5523], ["Si", 0.3337, 1.0, 0.5522], ["Si", 0.1666, 0.1663, 0.5526], ["Si", 0.3328, 0.4992, 0.5528], ["Si", 0.5008, 0.8336, 0.5527], ["Si", 0.5001, 0.3332, 0.5529], ["Si", 0.6663, 0.6665, 0.5529], ["Si", 0.833, 0.9999, 0.5534], ["Si", 0.6667, 0.1667, 0.5529], ["Si", 0.833, 0.4993, 0.5534], ["Si", 0.0002, 0.8337, 0.5524], ["Si", 0.9993, 0.3327, 0.5534], ["C", 0.1667, 0.5, 0.5388], ["C", 0.3333, 0.8333, 0.5388], ["C", 0.1667, 1.0, 0.5388], ["C", 0.3333, 0.3333, 0.5388], ["C", 0.5, 0.6667, 0.5388], ["C", 0.5, 0.1667, 0.5388], ["C", 0.6667, 0.5, 0.5388], ["C", 0.8333, 0.8333, 0.5388], ["C", 0.6667, 1.0, 0.5388], ["C", 0.8333, 0.3333, 0.5388], ["C", 0.0, 0.6667, 0.5388], ["C", 0.0, 0.1667, 0.5388], ["Si", 0.1667, 0.5, 0.4967], ["Si", 0.3333, 0.8333, 0.4967], ["Si", 0.1667, 1.0, 0.4967], ["Si", 0.3333, 0.3333, 0.4967], ["Si", 0.5, 0.6667, 0.4967], ["Si", 0.5, 0.1667, 0.4967], ["Si", 0.6667, 0.5, 0.4967], ["Si", 0.8333, 0.8333, 0.4967], ["Si", 0.6667, 1.0, 0.4967], ["Si", 0.8333, 0.3333, 0.4967], ["Si", 0.0, 0.6667, 0.4967], ["Si", 0.0, 0.1667, 0.4967], ["C", 0.1667, 0.6667, 0.4827], ["C", 0.3333, 0.0, 0.4827], ["C", 0.1667, 0.1667, 0.4827], ["C", 0.3333, 0.5, 0.4827], ["C", 0.5, 0.8333, 0.4827], ["C", 0.5, 0.3333, 0.4827], ["C", 0.6667, 0.6667, 0.4827], ["C", 0.8333, 0.0, 0.4827], ["C", 0.6667, 0.1667, 0.4827], ["C", 0.8333, 0.5, 0.4827], ["C", 0.0, 0.8333, 0.4827], ["C", 0.0, 0.3333, 0.4827], ["Si", 0.1667, 0.6667, 0.4408], ["Si", 0.3333, 0.0, 0.4408], ["Si", 0.1667, 0.1667, 0.4408], ["Si", 0.3333, 0.5, 0.4408], ["Si", 0.5, 0.8333, 0.4408], ["Si", 0.5, 0.3333, 0.4408], ["Si", 0.6667, 0.6667, 0.4408], ["Si", 0.8333, 0.0, 0.4408], ["Si", 0.6667, 0.1667, 0.4408], ["Si", 0.8333, 0.5, 0.4408], ["Si", 0.0, 0.8333, 0.4408], ["Si", 0.0, 0.3333, 0.4408], ["C", 1.0, 0.5, 0.427], ["C", 0.1667, 0.8333, 0.427], ["C", 0.0, 0.0, 0.427], ["C", 0.1667, 0.3333, 0.427], ["C", 0.3333, 0.6667, 0.427], ["C", 0.3333, 0.1667, 0.427], ["C", 0.5, 0.5, 0.427], ["C", 0.6667, 0.8333, 0.427], ["C", 0.5, 1.0, 0.427], ["C", 0.6667, 0.3333, 0.427], ["C", 0.8333, 0.6667, 0.427], ["C", 0.8333, 0.1667, 0.427], ["Si", 1.0, 0.5, 0.3849], ["Si", 0.1667, 0.8333, 0.3849], ["Si", 0.0, 0.0, 0.3849], ["Si", 0.1667, 0.3333, 0.3849], ["Si", 0.3333, 0.6667, 0.3849], ["Si", 0.3333, 0.1667, 0.3849], ["Si", 0.5, 0.5, 0.3849], ["Si", 0.6667, 0.8333, 0.3849], ["Si", 0.5, 1.0, 0.3849], ["Si", 0.6667, 0.3333, 0.3849], ["Si", 0.8333, 0.6667, 0.3849], ["Si", 0.8333, 0.1667, 0.3849], ["C", 0.1667, 0.6667, 0.3709], ["C", 0.3333, 0.0, 0.3709], ["C", 0.1667, 0.1667, 0.3709], ["C", 0.3333, 0.5, 0.3709], ["C", 0.5, 0.8333, 0.3709], ["C", 0.5, 0.3333, 0.3709], ["C", 0.6667, 0.6667, 0.3709], ["C", 0.8333, 0.0, 0.3709], ["C", 0.6667, 0.1667, 0.3709], ["C", 0.8333, 0.5, 0.3709], ["C", 0.0, 0.8333, 0.3709], ["C", 0.0, 0.3333, 0.3709], ["H", 0.1667, 0.6667, 0.3471], ["H", 0.3333, 0.0, 0.3471], ["H", 0.1667, 0.1667, 0.3471], ["H", 0.3333, 0.5, 0.3471], ["H", 0.5, 0.8333, 0.3471], ["H", 0.5, 0.3333, 0.3471], ["H", 0.6667, 0.6667, 0.3471], ["H", 0.8333, 0.0, 0.3471], ["H", 0.6667, 0.1667, 0.3471], ["H", 0.8333, 0.5, 0.3471], ["H", 0.0, 0.8333, 0.3471], ["H", 0.0, 0.3333, 0.3471], ["Si", 0.0022, 0.5063, 0.9988], ["Si", 0.1641, 0.8359, 0.9996], ["Si", 0.9959, 0.0026, 0.0008], ["Si", 0.1631, 0.3358, 0.9992], ["Si", 0.3324, 0.6677, 0.0004], ["Si", 0.3304, 0.1666, 1.0], ["Si", 0.5, 0.5022, 0.0008], ["Si", 0.665, 0.8354, 0.0005], ["Si", 0.5011, 0.0048, 0.9996], ["Si", 0.6664, 0.337, 0.9989], ["Si", 0.8337, 0.6699, 0.9995], ["Si", 0.8333, 0.1684, 0.999], ["C", 0.1673, 0.6711, 0.0138], ["C", 0.3326, 0.0012, 0.0134], ["C", 0.1657, 0.1697, 0.0135], ["C", 0.3313, 0.5002, 0.014], ["C", 0.4986, 0.8362, 0.0138], ["C", 0.4982, 0.3332, 0.0136], ["C", 0.6675, 0.6698, 0.0142], ["C", 0.8306, 0.0021, 0.0142], ["C", 0.6679, 0.1704, 0.0132], ["C", 0.8333, 0.5024, 0.0131], ["C", 0.9989, 0.8361, 0.014], ["C", 0.9977, 0.336, 0.0133], ["Si", 0.1667, 0.6675, 0.0557], ["Si", 0.3332, 0.9999, 0.0557], ["Si", 0.1669, 0.1676, 0.0557], ["Si", 0.3326, 0.4996, 0.0559], ["Si", 0.4996, 0.8339, 0.0558], ["Si", 0.4996, 0.3331, 0.0557], ["Si", 0.6672, 0.6674, 0.0559], ["Si", 0.8327, 0.0003, 0.056], ["Si", 0.6673, 0.1676, 0.0555], ["Si", 0.8333, 0.5001, 0.0554], ["Si", 0.9996, 0.8335, 0.0558], ["Si", 0.9993, 0.3338, 0.0554], ["C", 0.1667, 0.5, 0.0698], ["C", 0.3333, 0.8333, 0.0698], ["C", 0.1667, 1.0, 0.0698], ["C", 0.3333, 0.3333, 0.0698], ["C", 0.5, 0.6667, 0.0698], ["C", 0.5, 0.1667, 0.0698], ["C", 0.6667, 0.5, 0.0698], ["C", 0.8333, 0.8333, 0.0698], ["C", 0.6667, 1.0, 0.0698], ["C", 0.8333, 0.3333, 0.0698], ["C", 0.0, 0.6667, 0.0698], ["C", 0.0, 0.1667, 0.0698], ["Si", 0.1667, 0.5, 0.1118], ["Si", 0.3333, 0.8333, 0.1118], ["Si", 0.1667, 1.0, 0.1118], ["Si", 0.3333, 0.3333, 0.1118], ["Si", 0.5, 0.6667, 0.1118], ["Si", 0.5, 0.1667, 0.1118], ["Si", 0.6667, 0.5, 0.1118], ["Si", 0.8333, 0.8333, 0.1118], ["Si", 0.6667, 1.0, 0.1118], ["Si", 0.8333, 0.3333, 0.1118], ["Si", 0.0, 0.6667, 0.1118], ["Si", 0.0, 0.1667, 0.1118], ["C", 0.1667, 0.6667, 0.1258], ["C", 0.3333, 0.0, 0.1258], ["C", 0.1667, 0.1667, 0.1258], ["C", 0.3333, 0.5, 0.1258], ["C", 0.5, 0.8333, 0.1258], ["C", 0.5, 0.3333, 0.1258], ["C", 0.6667, 0.6667, 0.1258], ["C", 0.8333, 0.0, 0.1258], ["C", 0.6667, 0.1667, 0.1258], ["C", 0.8333, 0.5, 0.1258], ["C", 0.0, 0.8333, 0.1258], ["C", 0.0, 0.3333, 0.1258], ["Si", 0.1667, 0.6667, 0.1678], ["Si", 0.3333, 0.0, 0.1678], ["Si", 0.1667, 0.1667, 0.1678], ["Si", 0.3333, 0.5, 0.1678], ["Si", 0.5, 0.8333, 0.1678], ["Si", 0.5, 0.3333, 0.1678], ["Si", 0.6667, 0.6667, 0.1678], ["Si", 0.8333, 0.0, 0.1678], ["Si", 0.6667, 0.1667, 0.1678], ["Si", 0.8333, 0.5, 0.1678], ["Si", 0.0, 0.8333, 0.1678], ["Si", 0.0, 0.3333, 0.1678], ["C", 1.0, 0.5, 0.1816], ["C", 0.1667, 0.8333, 0.1816], ["C", 0.0, 0.0, 0.1816], ["C", 0.1667, 0.3333, 0.1816], ["C", 0.3333, 0.6667, 0.1816], ["C", 0.3333, 0.1667, 0.1816], ["C", 0.5, 0.5, 0.1816], ["C", 0.6667, 0.8333, 0.1816], ["C", 0.5, 1.0, 0.1816], ["C", 0.6667, 0.3333, 0.1816], ["C", 0.8333, 0.6667, 0.1816], ["C", 0.8333, 0.1667, 0.1816], ["Si", 1.0, 0.5, 0.2237], ["Si", 0.1667, 0.8333, 0.2237], ["Si", 0.0, 0.0, 0.2237], ["Si", 0.1667, 0.3333, 0.2237], ["Si", 0.3333, 0.6667, 0.2237], ["Si", 0.3333, 0.1667, 0.2237], ["Si", 0.5, 0.5, 0.2237], ["Si", 0.6667, 0.8333, 0.2237], ["Si", 0.5, 1.0, 0.2237], ["Si", 0.6667, 0.3333, 0.2237], ["Si", 0.8333, 0.6667, 0.2237], ["Si", 0.8333, 0.1667, 0.2237], ["C", 0.1667, 0.6667, 0.2377], ["C", 0.3333, 0.0, 0.2377], ["C", 0.1667, 0.1667, 0.2377], ["C", 0.3333, 0.5, 0.2377], ["C", 0.5, 0.8333, 0.2377], ["C", 0.5, 0.3333, 0.2377], ["C", 0.6667, 0.6667, 0.2377], ["C", 0.8333, 0.0, 0.2377], ["C", 0.6667, 0.1667, 0.2377], ["C", 0.8333, 0.5, 0.2377], ["C", 0.0, 0.8333, 0.2377], ["C", 0.0, 0.3333, 0.2377], ["H", 0.1667, 0.6667, 0.2614], ["H", 0.3333, 0.0, 0.2614], ["H", 0.1667, 0.1667, 0.2614], ["H", 0.3333, 0.5, 0.2614], ["H", 0.5, 0.8333, 0.2614], ["H", 0.5, 0.3333, 0.2614], ["H", 0.6667, 0.6667, 0.2614], ["H", 0.8333, 0.0, 0.2614], ["H", 0.6667, 0.1667, 0.2614], ["H", 0.8333, 0.5, 0.2614], ["H", 0.0, 0.8333, 0.2614], ["H", 0.0, 0.3333, 0.2614], ["Ga", 0.7967, 0.5301, 0.7123], ["Hf", 0.9838, 0.4455, 0.8154], ["O", 0.8629, 0.5547, 0.9154], ["O", 0.7032, 0.6224, 0.8026], ["O", 0.4944, 0.4905, 0.6451], ["O", 0.9937, 0.013, 0.9647], ["O", 0.5125, 0.514, 0.965], ["O", 0.3312, 0.6733, 0.6432], ["O", 0.1466, 0.3388, 0.9627], ["O", 0.2773, 0.274, 0.6948], ["O", 0.3211, 0.1474, 0.9628], ["Ga", 0.3481, 0.6963, 0.8914], ["O", 0.5355, 0.3656, 0.9158], ["Hf", 0.1563, 0.0703, 0.8792], ["O", 0.577, 0.2649, 0.8644], ["O", 0.3345, 0.6555, 0.9641], ["Hf", 0.8881, 0.7146, 0.7803], ["O", 0.8096, 0.1632, 0.6469], ["O", 0.4908, 0.3782, 0.7277], ["O", 0.0193, 0.3641, 0.9133], ["O", 0.8346, 0.0721, 0.9059], ["O", 0.5862, 0.097, 0.9069], ["Ga", 0.3972, 0.6489, 0.7388], ["O", 0.6024, 0.9842, 0.6986], ["O", 0.8315, 0.1538, 0.962], ["Hf", 0.9137, 0.0185, 0.7385], ["O", 0.6547, 0.3396, 0.9625], ["Ga", 0.502, 0.6625, 0.942], ["Hf", 0.5494, 0.4446, 0.7721], ["O", 0.3372, 0.0796, 0.9007], ["Hf", 0.7073, 0.1548, 0.8067], ["Hf", 0.3235, 0.1626, 0.7289], ["Ga", 0.564, 0.6153, 0.8308], ["O", 0.0161, 0.5107, 0.6457], ["O", 0.3981, 0.2222, 0.7734], ["Hf", 0.4701, 0.0585, 0.8637], ["O", 0.7914, 0.8187, 0.7574], ["O", 0.4371, 0.4406, 0.8111], ["Ga", 0.1688, 0.5089, 0.94], ["Hf", 0.4584, 0.4677, 0.8892], ["O", 0.8919, 0.8939, 0.7007], ["O", 0.5156, 0.0248, 0.9629], ["O", 0.5062, 0.8424, 0.752], ["O", 0.9614, 0.0245, 0.8542], ["O", 0.9179, 0.494, 0.857], ["O", 0.2746, 0.2962, 0.8665], ["Ga", 0.3514, 0.7219, 0.8267], ["O", 0.1176, 0.0927, 0.7431], ["O", 0.0069, 0.006, 0.6454], ["O", 0.4716, 0.1243, 0.7002], ["O", 0.3541, 0.8171, 0.8612], ["Hf", 0.684, 0.1879, 0.6761], ["O", 0.1712, 0.3188, 0.6448], ["Ga", 0.9716, 0.49, 0.8957], ["O", 0.1766, 0.8392, 0.6435], ["Hf", 0.4648, 0.4643, 0.6881], ["Hf", 0.6579, 0.9942, 0.933], ["O", 0.4942, 0.9957, 0.646], ["O", 0.6467, 0.1443, 0.76], ["O", 0.2684, 0.035, 0.8456], ["Hf", 0.1908, 0.7499, 0.7632], ["O", 0.2133, 0.597, 0.745], ["O", 0.7596, 0.5283, 0.7527], ["O", 0.3316, 0.5302, 0.9148], ["Ga", 0.7826, 0.769, 0.6698], ["O", 0.1536, 0.8462, 0.9628], ["O", 0.3233, 0.9701, 0.7495], ["O", 0.6375, 0.5432, 0.8596], ["O", 0.914, 0.2445, 0.8345], ["O", 0.2868, 0.824, 0.8016], ["O", 0.2942, 0.8038, 0.6893], ["O", 0.1909, 0.0054, 0.6933], ["O", 0.4279, 0.6089, 0.861], ["O", 0.8798, 0.1648, 0.7216], ["O", 0.5037, 0.8114, 0.9159], ["O", 0.6572, 0.8182, 0.6479], ["Ga", 0.0196, 0.7133, 0.934], ["O", 0.8475, 0.6877, 0.6438], ["Ga", 0.6913, 0.5268, 0.9371], ["O", 0.0612, 0.8826, 0.9109], ["O", 0.5084, 0.6007, 0.7605], ["Ga", 0.717, 0.4298, 0.8494], ["Ga", 0.3297, 0.9947, 0.6692], ["O", 0.6517, 0.8364, 0.964], ["Ga", 0.5098, 0.0078, 0.7344], ["O", 0.1565, 0.6459, 0.9099], ["Ga", 0.8262, 0.2749, 0.7429], ["Ga", 0.98, 0.0423, 0.8123], ["Ga", 0.6348, 0.8123, 0.777], ["Ga", 0.1666, 0.161, 0.6631], ["O", 0.0244, 0.5296, 0.9629], ["O", 0.8397, 0.6696, 0.963], ["O", 0.9801, 0.66, 0.6946], ["Hf", 0.4881, 0.1771, 0.9327], ["O", 0.8148, 0.0226, 0.7896], ["O", 0.1681, 0.1874, 0.8077], ["O", 0.2027, 0.5131, 0.8224], ["O", 0.0143, 0.6238, 0.7911], ["O", 0.655, 0.3108, 0.6466], ["Hf", 0.2914, 0.0461, 0.8017], ["Ga", 0.1393, 0.0146, 0.9424], ["Ga", 0.0365, 0.8453, 0.7078], ["O", 0.6598, 0.0468, 0.8483], ["O", 0.6858, 0.596, 0.6934], ["Ga", 0.1211, 0.6721, 0.6673], ["O", 0.1312, 0.1572, 0.9171], ["O", 0.6204, 0.6322, 0.9155], ["Hf", 0.476, 0.8082, 0.673], ["O", 0.5372, 0.7623, 0.8128], ["O", 0.7835, 0.3494, 0.7082], ["O", 0.3235, 0.1449, 0.6444], ["O", 0.4921, 0.0863, 0.8148], ["O", 0.917, 0.3228, 0.7785], ["Ga", 0.8397, 0.1004, 0.8651], ["O", 0.4395, 0.6341, 0.699], ["Ga", 0.2567, 0.36, 0.8282], ["O", 0.0384, 0.9072, 0.8], ["O", 0.7475, 0.3639, 0.8127], ["O", 0.0354, 0.786, 0.7456], ["Ga", 0.9946, 0.1979, 0.9338]]}, "structure_after_r2scan": {"lattice_angstrom": [[9.228, 5.328, 0.0], [-9.228, 5.328, 0.0], [0.0, 0.0, 45.03]], "sites_fractional": [["Si", 0.0019, 0.4989, 0.6095], ["Si", 0.1664, 0.8321, 0.6068], ["Si", 0.0016, 0.9996, 0.6091], ["Si", 0.1657, 0.3294, 0.6093], ["Si", 0.3306, 0.6632, 0.6073], ["Si", 0.3323, 0.1625, 0.6073], ["Si", 0.4978, 0.496, 0.609], ["Si", 0.667, 0.8288, 0.6094], ["Si", 0.5, 0.9984, 0.6078], ["Si", 0.6651, 0.3305, 0.6098], ["Si", 0.836, 0.6676, 0.6081], ["Si", 0.8301, 0.1647, 0.6105], ["C", 0.1657, 0.665, 0.5938], ["C", 0.3346, 0.9978, 0.5939], ["C", 0.1668, 0.1645, 0.5941], ["C", 0.3322, 0.4975, 0.5948], ["C", 0.5016, 0.8317, 0.5954], ["C", 0.4996, 0.331, 0.5951], ["C", 0.6656, 0.6638, 0.5951], ["C", 0.8321, 0.9978, 0.5963], ["C", 0.6656, 0.165, 0.5949], ["C", 0.833, 0.4978, 0.5959], ["C", 0.001, 0.8339, 0.594], ["C", 0.9982, 0.3302, 0.5958], ["Si", 0.1659, 0.6659, 0.5524], ["Si", 0.3337, 0.9998, 0.5522], ["Si", 0.1665, 0.1662, 0.5526], ["Si", 0.3328, 0.4991, 0.5529], ["Si", 0.5009, 0.8333, 0.5528], ["Si", 0.5001, 0.3331, 0.5529], ["Si", 0.6663, 0.6663, 0.5529], ["Si", 0.833, 0.9996, 0.5534], ["Si", 0.6667, 0.1666, 0.5529], ["Si", 0.8331, 0.4992, 0.5533], ["Si", 0.0003, 0.8338, 0.5525], ["Si", 0.9993, 0.3325, 0.5534], ["C", 0.1667, 0.5, 0.5388], ["C", 0.3333, 0.8333, 0.5388], ["C", 0.1667, 1.0, 0.5388], ["C", 0.3333, 0.3333, 0.5388], ["C", 0.5, 0.6667, 0.5388], ["C", 0.5, 0.1667, 0.5388], ["C", 0.6667, 0.5, 0.5388], ["C", 0.8333, 0.8333, 0.5388], ["C", 0.6667, 1.0, 0.5388], ["C", 0.8333, 0.3333, 0.5388], ["C", 0.0, 0.6667, 0.5388], ["C", 0.0, 0.1667, 0.5388], ["Si", 0.1667, 0.5, 0.4967], ["Si", 0.3333, 0.8333, 0.4967], ["Si", 0.1667, 1.0, 0.4967], ["Si", 0.3333, 0.3333, 0.4967], ["Si", 0.5, 0.6667, 0.4967], ["Si", 0.5, 0.1667, 0.4967], ["Si", 0.6667, 0.5, 0.4967], ["Si", 0.8333, 0.8333, 0.4967], ["Si", 0.6667, 1.0, 0.4967], ["Si", 0.8333, 0.3333, 0.4967], ["Si", 0.0, 0.6667, 0.4967], ["Si", 0.0, 0.1667, 0.4967], ["C", 0.1667, 0.6667, 0.4827], ["C", 0.3333, 0.0, 0.4827], ["C", 0.1667, 0.1667, 0.4827], ["C", 0.3333, 0.5, 0.4827], ["C", 0.5, 0.8333, 0.4827], ["C", 0.5, 0.3333, 0.4827], ["C", 0.6667, 0.6667, 0.4827], ["C", 0.8333, 0.0, 0.4827], ["C", 0.6667, 0.1667, 0.4827], ["C", 0.8333, 0.5, 0.4827], ["C", 0.0, 0.8333, 0.4827], ["C", 0.0, 0.3333, 0.4827], ["Si", 0.1667, 0.6667, 0.4408], ["Si", 0.3333, 0.0, 0.4408], ["Si", 0.1667, 0.1667, 0.4408], ["Si", 0.3333, 0.5, 0.4408], ["Si", 0.5, 0.8333, 0.4408], ["Si", 0.5, 0.3333, 0.4408], ["Si", 0.6667, 0.6667, 0.4408], ["Si", 0.8333, 0.0, 0.4408], ["Si", 0.6667, 0.1667, 0.4408], ["Si", 0.8333, 0.5, 0.4408], ["Si", 0.0, 0.8333, 0.4408], ["Si", 0.0, 0.3333, 0.4408], ["C", 1.0, 0.5, 0.427], ["C", 0.1667, 0.8333, 0.427], ["C", 0.0, 0.0, 0.427], ["C", 0.1667, 0.3333, 0.427], ["C", 0.3333, 0.6667, 0.427], ["C", 0.3333, 0.1667, 0.427], ["C", 0.5, 0.5, 0.427], ["C", 0.6667, 0.8333, 0.427], ["C", 0.5, 1.0, 0.427], ["C", 0.6667, 0.3333, 0.427], ["C", 0.8333, 0.6667, 0.427], ["C", 0.8333, 0.1667, 0.427], ["Si", 1.0, 0.5, 0.3849], ["Si", 0.1667, 0.8333, 0.3849], ["Si", 0.0, 0.0, 0.3849], ["Si", 0.1667, 0.3333, 0.3849], ["Si", 0.3333, 0.6667, 0.3849], ["Si", 0.3333, 0.1667, 0.3849], ["Si", 0.5, 0.5, 0.3849], ["Si", 0.6667, 0.8333, 0.3849], ["Si", 0.5, 1.0, 0.3849], ["Si", 0.6667, 0.3333, 0.3849], ["Si", 0.8333, 0.6667, 0.3849], ["Si", 0.8333, 0.1667, 0.3849], ["C", 0.1667, 0.6667, 0.3709], ["C", 0.3333, 0.0, 0.3709], ["C", 0.1667, 0.1667, 0.3709], ["C", 0.3333, 0.5, 0.3709], ["C", 0.5, 0.8333, 0.3709], ["C", 0.5, 0.3333, 0.3709], ["C", 0.6667, 0.6667, 0.3709], ["C", 0.8333, 0.0, 0.3709], ["C", 0.6667, 0.1667, 0.3709], ["C", 0.8333, 0.5, 0.3709], ["C", 0.0, 0.8333, 0.3709], ["C", 0.0, 0.3333, 0.3709], ["H", 0.1667, 0.6667, 0.3471], ["H", 0.3333, 0.0, 0.3471], ["H", 0.1667, 0.1667, 0.3471], ["H", 0.3333, 0.5, 0.3471], ["H", 0.5, 0.8333, 0.3471], ["H", 0.5, 0.3333, 0.3471], ["H", 0.6667, 0.6667, 0.3471], ["H", 0.8333, 0.0, 0.3471], ["H", 0.6667, 0.1667, 0.3471], ["H", 0.8333, 0.5, 0.3471], ["H", 0.0, 0.8333, 0.3471], ["H", 0.0, 0.3333, 0.3471], ["Si", 0.0031, 0.5055, 0.9988], ["Si", 0.1649, 0.8349, 0.9999], ["Si", 0.9967, 0.0017, 0.0007], ["Si", 0.1641, 0.3349, 0.9994], ["Si", 0.3332, 0.6667, 0.0005], ["Si", 0.3312, 0.1657, 0.0001], ["Si", 0.5006, 0.5015, 0.0008], ["Si", 0.6658, 0.8344, 0.0007], ["Si", 0.502, 0.0038, 0.9998], ["Si", 0.6671, 0.3363, 0.9992], ["Si", 0.8344, 0.669, 0.9996], ["Si", 0.8341, 0.1674, 0.9992], ["C", 0.1681, 0.6702, 0.0138], ["C", 0.3334, 0.0005, 0.0135], ["C", 0.1663, 0.1688, 0.0135], ["C", 0.3321, 0.4994, 0.0141], ["C", 0.4992, 0.8354, 0.0137], ["C", 0.4987, 0.3327, 0.0135], ["C", 0.6681, 0.6689, 0.0141], ["C", 0.8315, 0.0012, 0.0142], ["C", 0.6686, 0.1699, 0.0132], ["C", 0.8342, 0.5018, 0.0131], ["C", 0.9994, 0.8354, 0.0139], ["C", 0.9985, 0.3354, 0.0132], ["Si", 0.1669, 0.6674, 0.0557], ["Si", 0.3333, 0.9996, 0.0557], ["Si", 0.1669, 0.1675, 0.0557], ["Si", 0.3327, 0.4994, 0.0559], ["Si", 0.4995, 0.8337, 0.0558], ["Si", 0.4995, 0.3329, 0.0557], ["Si", 0.6673, 0.6673, 0.0559], ["Si", 0.8328, 0.0001, 0.056], ["Si", 0.6675, 0.1675, 0.0555], ["Si", 0.8335, 0.4999, 0.0554], ["Si", 0.9995, 0.8333, 0.0558], ["Si", 0.9993, 0.3337, 0.0554], ["C", 0.1667, 0.5, 0.0698], ["C", 0.3333, 0.8333, 0.0698], ["C", 0.1667, 1.0, 0.0698], ["C", 0.3333, 0.3333, 0.0698], ["C", 0.5, 0.6667, 0.0698], ["C", 0.5, 0.1667, 0.0698], ["C", 0.6667, 0.5, 0.0698], ["C", 0.8333, 0.8333, 0.0698], ["C", 0.6667, 1.0, 0.0698], ["C", 0.8333, 0.3333, 0.0698], ["C", 0.0, 0.6667, 0.0698], ["C", 0.0, 0.1667, 0.0698], ["Si", 0.1667, 0.5, 0.1118], ["Si", 0.3333, 0.8333, 0.1118], ["Si", 0.1667, 1.0, 0.1118], ["Si", 0.3333, 0.3333, 0.1118], ["Si", 0.5, 0.6667, 0.1118], ["Si", 0.5, 0.1667, 0.1118], ["Si", 0.6667, 0.5, 0.1118], ["Si", 0.8333, 0.8333, 0.1118], ["Si", 0.6667, 1.0, 0.1118], ["Si", 0.8333, 0.3333, 0.1118], ["Si", 0.0, 0.6667, 0.1118], ["Si", 0.0, 0.1667, 0.1118], ["C", 0.1667, 0.6667, 0.1258], ["C", 0.3333, 0.0, 0.1258], ["C", 0.1667, 0.1667, 0.1258], ["C", 0.3333, 0.5, 0.1258], ["C", 0.5, 0.8333, 0.1258], ["C", 0.5, 0.3333, 0.1258], ["C", 0.6667, 0.6667, 0.1258], ["C", 0.8333, 0.0, 0.1258], ["C", 0.6667, 0.1667, 0.1258], ["C", 0.8333, 0.5, 0.1258], ["C", 0.0, 0.8333, 0.1258], ["C", 0.0, 0.3333, 0.1258], ["Si", 0.1667, 0.6667, 0.1678], ["Si", 0.3333, 0.0, 0.1678], ["Si", 0.1667, 0.1667, 0.1678], ["Si", 0.3333, 0.5, 0.1678], ["Si", 0.5, 0.8333, 0.1678], ["Si", 0.5, 0.3333, 0.1678], ["Si", 0.6667, 0.6667, 0.1678], ["Si", 0.8333, 0.0, 0.1678], ["Si", 0.6667, 0.1667, 0.1678], ["Si", 0.8333, 0.5, 0.1678], ["Si", 0.0, 0.8333, 0.1678], ["Si", 0.0, 0.3333, 0.1678], ["C", 1.0, 0.5, 0.1816], ["C", 0.1667, 0.8333, 0.1816], ["C", 0.0, 0.0, 0.1816], ["C", 0.1667, 0.3333, 0.1816], ["C", 0.3333, 0.6667, 0.1816], ["C", 0.3333, 0.1667, 0.1816], ["C", 0.5, 0.5, 0.1816], ["C", 0.6667, 0.8333, 0.1816], ["C", 0.5, 1.0, 0.1816], ["C", 0.6667, 0.3333, 0.1816], ["C", 0.8333, 0.6667, 0.1816], ["C", 0.8333, 0.1667, 0.1816], ["Si", 1.0, 0.5, 0.2237], ["Si", 0.1667, 0.8333, 0.2237], ["Si", 0.0, 0.0, 0.2237], ["Si", 0.1667, 0.3333, 0.2237], ["Si", 0.3333, 0.6667, 0.2237], ["Si", 0.3333, 0.1667, 0.2237], ["Si", 0.5, 0.5, 0.2237], ["Si", 0.6667, 0.8333, 0.2237], ["Si", 0.5, 1.0, 0.2237], ["Si", 0.6667, 0.3333, 0.2237], ["Si", 0.8333, 0.6667, 0.2237], ["Si", 0.8333, 0.1667, 0.2237], ["C", 0.1667, 0.6667, 0.2377], ["C", 0.3333, 0.0, 0.2377], ["C", 0.1667, 0.1667, 0.2377], ["C", 0.3333, 0.5, 0.2377], ["C", 0.5, 0.8333, 0.2377], ["C", 0.5, 0.3333, 0.2377], ["C", 0.6667, 0.6667, 0.2377], ["C", 0.8333, 0.0, 0.2377], ["C", 0.6667, 0.1667, 0.2377], ["C", 0.8333, 0.5, 0.2377], ["C", 0.0, 0.8333, 0.2377], ["C", 0.0, 0.3333, 0.2377], ["H", 0.1667, 0.6667, 0.2614], ["H", 0.3333, 0.0, 0.2614], ["H", 0.1667, 0.1667, 0.2614], ["H", 0.3333, 0.5, 0.2614], ["H", 0.5, 0.8333, 0.2614], ["H", 0.5, 0.3333, 0.2614], ["H", 0.6667, 0.6667, 0.2614], ["H", 0.8333, 0.0, 0.2614], ["H", 0.6667, 0.1667, 0.2614], ["H", 0.8333, 0.5, 0.2614], ["H", 0.0, 0.8333, 0.2614], ["H", 0.0, 0.3333, 0.2614], ["Ga", 0.803, 0.5249, 0.7121], ["Hf", 0.9919, 0.4419, 0.8158], ["O", 0.8655, 0.5521, 0.9152], ["O", 0.7136, 0.6138, 0.8035], ["O", 0.4953, 0.4909, 0.6453], ["O", 0.9951, 0.0117, 0.9646], ["O", 0.513, 0.5122, 0.9649], ["O", 0.33, 0.672, 0.6436], ["O", 0.1491, 0.3376, 0.9628], ["O", 0.2829, 0.2726, 0.6949], ["O", 0.3228, 0.146, 0.9628], ["Ga", 0.3522, 0.6941, 0.8916], ["O", 0.5387, 0.3621, 0.9157], ["Hf", 0.1626, 0.0659, 0.88], ["O", 0.5829, 0.2621, 0.864], ["O", 0.336, 0.6542, 0.964], ["Hf", 0.898, 0.7077, 0.7809], ["O", 0.8072, 0.1601, 0.6467], ["O", 0.4974, 0.3746, 0.7279], ["O", 0.022, 0.3615, 0.9137], ["O", 0.8389, 0.0686, 0.9065], ["O", 0.5925, 0.0978, 0.9075], ["Ga", 0.4099, 0.6435, 0.7397], ["O", 0.6016, 0.9821, 0.6991], ["O", 0.8329, 0.1527, 0.9622], ["Hf", 0.9251, 0.0124, 0.739], ["O", 0.6568, 0.3392, 0.9626], ["Ga", 0.5046, 0.6613, 0.9422], ["Hf", 0.5581, 0.437, 0.7724], ["O", 0.3426, 0.0762, 0.9012], ["Hf", 0.7154, 0.1515, 0.8073], ["Hf", 0.3328, 0.1586, 0.7282], ["Ga", 0.5714, 0.6096, 0.831], ["O", 0.0169, 0.5083, 0.6455], ["O", 0.4058, 0.2147, 0.7731], ["Hf", 0.4778, 0.0563, 0.8645], ["O", 0.8039, 0.814, 0.7584], ["O", 0.4446, 0.435, 0.8113], ["Ga", 0.1714, 0.5074, 0.9403], ["Hf", 0.4631, 0.4658, 0.8897], ["O", 0.8971, 0.8866, 0.7015], ["O", 0.5177, 0.0231, 0.963], ["O", 0.5226, 0.8374, 0.7526], ["O", 0.9702, 0.0223, 0.8549], ["O", 0.9249, 0.4922, 0.8569], ["O", 0.2814, 0.2934, 0.8668], ["Ga", 0.3616, 0.7174, 0.8272], ["O", 0.128, 0.0878, 0.7438], ["O", 0.0072, 0.0052, 0.6457], ["O", 0.4747, 0.1313, 0.697], ["O", 0.3605, 0.8145, 0.8611], ["Hf", 0.6805, 0.1873, 0.6753], ["O", 0.1697, 0.3169, 0.6449], ["Ga", 0.976, 0.4885, 0.8959], ["O", 0.1773, 0.8369, 0.6435], ["Hf", 0.4719, 0.4617, 0.6882], ["Hf", 0.6617, 0.9931, 0.9335], ["O", 0.4956, 0.994, 0.6459], ["O", 0.6551, 0.1409, 0.7606], ["O", 0.2764, 0.0336, 0.8461], ["Hf", 0.2013, 0.7461, 0.7629], ["O", 0.2262, 0.5946, 0.7455], ["O", 0.7692, 0.524, 0.7527], ["O", 0.3344, 0.5284, 0.9147], ["Ga", 0.7884, 0.7685, 0.6697], ["O", 0.155, 0.8444, 0.963], ["O", 0.3362, 0.9635, 0.7476], ["O", 0.6419, 0.5393, 0.8603], ["O", 0.9211, 0.2399, 0.8349], ["O", 0.2983, 0.8202, 0.8012], ["O", 0.2975, 0.8017, 0.6892], ["O", 0.1938, 0.0017, 0.6934], ["O", 0.4338, 0.6065, 0.8608], ["O", 0.8899, 0.1586, 0.7233], ["O", 0.5074, 0.8105, 0.9159], ["O", 0.6591, 0.8164, 0.6481], ["Ga", 0.0202, 0.7097, 0.9347], ["O", 0.8491, 0.6848, 0.6437], ["Ga", 0.6935, 0.5238, 0.9374], ["O", 0.0643, 0.8791, 0.9112], ["O", 0.5209, 0.5955, 0.761], ["Ga", 0.7231, 0.4283, 0.8494], ["Ga", 0.3312, 0.9939, 0.6685], ["O", 0.6538, 0.8345, 0.9641], ["Ga", 0.5221, 0.9994, 0.7359], ["O", 0.1601, 0.6442, 0.91], ["Ga", 0.8345, 0.2701, 0.7432], ["Ga", 0.9879, 0.0359, 0.8131], ["Ga", 0.65, 0.8111, 0.7781], ["Ga", 0.1681, 0.1613, 0.6633], ["O", 0.0263, 0.5289, 0.9629], ["O", 0.8411, 0.668, 0.9629], ["O", 0.9865, 0.654, 0.6947], ["Hf", 0.4918, 0.1749, 0.9336], ["O", 0.8214, 0.0149, 0.7909], ["O", 0.1748, 0.1823, 0.808], ["O", 0.2104, 0.5085, 0.8223], ["O", 0.0256, 0.6191, 0.7909], ["O", 0.6562, 0.3134, 0.6463], ["Hf", 0.2995, 0.0423, 0.8026], ["Ga", 0.1408, 0.0113, 0.9428], ["Ga", 0.0437, 0.8389, 0.7079], ["O", 0.6675, 0.0439, 0.8492], ["O", 0.6923, 0.5926, 0.6935], ["Ga", 0.1282, 0.6692, 0.6667], ["O", 0.1355, 0.1552, 0.9172], ["O", 0.624, 0.6308, 0.9158], ["Hf", 0.4781, 0.8048, 0.6732], ["O", 0.5474, 0.7571, 0.8131], ["O", 0.787, 0.3425, 0.7084], ["O", 0.3215, 0.1428, 0.644], ["O", 0.4995, 0.0812, 0.8154], ["O", 0.9222, 0.3174, 0.7793], ["Ga", 0.8469, 0.0962, 0.8657], ["O", 0.4473, 0.6326, 0.6993], ["Ga", 0.2638, 0.3554, 0.8284], ["O", 0.0461, 0.9, 0.8012], ["O", 0.7544, 0.3599, 0.8131], ["O", 0.0458, 0.7847, 0.7461], ["Ga", 0.9984, 0.1954, 0.9343]]}, "definitions": "The barrier for holes is the channel's valence edge less the insulator's, and that for electrons is the insulator's conduction edge less the channel's. By our own rule, the glass's valence edge passes over one filled level for every 20 anions, which in oxides usually puts it 0.2 to 0.7 eV under the highest, and with nitrogen can put it further. Its conduction edge passes over up to as many empty levels that are spread over fewer than ten atoms.", "run_times": ["r²SCAN and HSE06 on the channel's crystal (8 atoms): 8 s on 16 vCPUs (Intel Xeon).", "melt, quench and vibrations of the glass with PET-MAD, 6 runs (108 atoms): 5,828 to 6,264 s each on 4 vCPUs (AMD EPYC).", "r²SCAN relaxation of the glass in the DFT code, 6 runs (108 atoms): 236 to 1,474 s each on 16 vCPUs (AMD EPYC, Intel Xeon).", "levels of the glass in the DFT code, once with HSE06 and twice with dielectric-dependent PBE0, 6 runs (108 atoms): 441 to 980 s each on 16 vCPUs (AMD EPYC, Intel Xeon).", "melt and quench of the insulator on the channel with PET-MAD, 10 runs (288 atoms): 578 to 1,824 s each on 16 vCPUs (AMD EPYC, Intel Xeon).", "r²SCAN relaxation of the stack in the DFT code, 10 runs (384 atoms): 225 to 684 s each on 16 vCPUs (Intel Xeon)."]}